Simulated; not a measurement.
{"formula": "La3AlC3", "space_group": "Pmma", "property": "band gap", "method": {"name": "HSE06, without phonons or spin–orbit coupling", "program": "dft", "known_error": "In our tests HSE06 closed several narrow gaps, of up to 0.3 eV, and an optical one of 0.75 eV. A zero can also be false where the real crystal has a lower symmetry."}, "structure": {"cell": {"a": 7.641, "b": 3.836, "c": 10.374}, "sites": [["La", "2e", 0.25, 0, 0.0384], ["La", "4j", 0.0097, 0.5, 0.307], ["Al", "2e", 0.25, 0, 0.4854], ["C", "2e", 0.25, 0, 0.2909], ["C", "4j", 0.0058, 0.5, 0.9371]], "relaxed_in": "r²SCAN+rVV10", "starting_structure": "a calculated one, made by putting other elements into a structure from the Materials Project or the Crystallography Open Database and relaxing it with the learned potential PET-OMat"}, "values": {"band_gap_eV": 0.0}, "ground_state": {"method": "r²SCAN+rVV10", "program": "dft", "energy_above_hull_meV_per_atom": 0, "band_gap_eV": 0.0, "magnetic_order": "none"}, "run_times": {"this_property": ["HSE06 single point with band energies (14 atoms, 72 k-points, bands at 10 k-points): 3.4 min on 16 vCPUs (AMD EPYC)."]}}